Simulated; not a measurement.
{"formula": "GeSb4S7", "space_group": "P2_1/m", "property": "point defect", "of": {"defect": "F on S's site", "site": ["S", "2e", 0.3926, 0.25, 0.0434]}, "method": {"name": "HSE06 supercell at one k-point, with the atoms held where r²SCAN+rVV10 left them after a search in PBEsol, and corrected for its size", "program": "VASP 6.6.1, with our DFT code for the band gap and the permittivities, and pydefect 0.10.1 for the correction", "known_error": "Twenty donors' levels were 0.13 eV from measured ones on average, but the eight deeper than 0.1 eV were 0.3 off and the worst 1.2."}, "notes": ["Only the nearest neighbours are listed, so longer bonds may be left out.", "The remaining notes are on the crystal's structure and ground state.", "The gap in r²SCAN+rVV10 is typically 20 to 30% too narrow, by our tests."], "caution": "The crystal's structure or ground state is in some doubt; see the notes after the results.", "structure": {"cell": {"a": 11.343, "b": 3.814, "c": 13.97, "beta": 104.97}, "sites": [["Ge", "2e", 0.1377, 0.25, 0.2924], ["Sb", "2e", 0.4245, 0.25, 0.8759], ["Sb", "2e", 0.555, 0.25, 0.613], ["Sb", "2e", 0.8378, 0.25, 0.0272], ["Sb", "2e", 0.8479, 0.25, 0.4515], ["S", "2e", 0.0099, 0.25, 0.6088], ["S", "2e", 0.026, 0.25, 0.8923], ["S", "2e", 0.261, 0.25, 0.4617], ["S", "2e", 0.3926, 0.25, 0.0434], ["S", "2e", 0.5409, 0.25, 0.3172], ["S", "2e", 0.7386, 0.25, 0.7524], ["S", "2e", 0.7467, 0.25, 0.1744]], "relaxed_in": "r²SCAN+rVV10", "starting_structure": "a guess, made by putting other elements into another crystal's structure, and relaxing or resizing it with learned potentials"}, "values": {"host_band_gap_eV": 1.63, "stable_charges": [1, -1], "transition_levels": [{"charges": "+1/-1", "above_valence_band_eV": 1.45, "below_conduction_band_eV": 0.18}]}, "ground_state": {"method": "r²SCAN+rVV10", "program": "our DFT code", "energy_above_hull_meV_per_atom": 25, "magnetic_order": "none"}, "notes_on_the_results": {"notes": ["Charges from +1 to −1 were calculated, in a supercell of 72 atoms whose images lie 11.3 Å apart. There, at one mean-value k-point, away from Γ, VASP relaxed 14 defect structures with PBEsol, and then, with r²SCAN+rVV10, the best at each charge that the defect held. A relaxation stops, often at its first step in the second functional, once it is predicted to gain under 4 meV more in the first or 8 meV in the second, and that gain is counted. One that runs out of steps may have up to 50 meV left. The size correction (after Kumagai and Oba) uses a static permittivity of 11 to 90 by axis. Of three sites it is on the one that is lowest at a charge of +1, by 0.16 and 0.25 eV in PBEsol. Its other charges were started only there, and on another site its levels may differ. Of the seven sites that S has, only three were calculated.", "VASP then ran HSE06 on four of the defect's structures and on the perfect cell, with the atoms held. Those are the states that were stable in r²SCAN or might become so, and the hybrid hasn't tested any other charge. The valence-band top is the perfect cell's highest level, moved by r²SCAN's step from its k-point to the true top, and the gap of 1.6 eV is HSE06's by our DFT code. These values leave out spin–orbit coupling, which narrows the ground state's gap by 0.03 eV.", "As the Fermi level rises through the gap, the defect's charge goes from +1 to −1. (+1/−1) lies 1.45 eV above the valence-band top and 0.18 eV below the conduction-band bottom. It takes more than one electron at once (negative U), and there the charge 0 lies 0.18 eV higher by a hydrogen-like estimate.", "Counting from the valence-band top, the study from r²SCAN+rVV10's energies, in the same gap, has (+1/−1) at 1.38 eV.", "At a charge of +1, it has 3 Sb at 2.02 to 2.93 Å, where S had 3 Sb at 2.46 to 2.83 Å, and lies 0.6 Å off the site. At a charge of −1, it has 2 Sb at 2.15 to 2.44 Å, where S had 3 Sb at 2.46 to 2.83 Å (of which 3 Sb are now 3.10 to 3.97 Å away), and lies 1.3 Å off the site.", "The remaining notes are on the crystal's structure and ground state.", "Learned potentials relaxed some other structures of this formula and put them higher, and DFT didn't calculate them, so one may still be lower."]}, "run_times": {"this_property": ["Our DFT code, r²SCAN single point (24 atoms, 18 k-points): 16 s on 4 vCPUs (AMD EPYC).", "Our DFT code, r²SCAN single point (24 atoms, 72 k-points): 10 s on 16 vCPUs (AMD EPYC).", "Our DFT code, r²SCAN single point with band energies, 3 runs (24 atoms): from 12 s (42 k-points, bands at 4 k-points) to 15 s (18 k-points, bands at 26 k-points) on 16 vCPUs (AMD EPYC), summing to 42 s.", "Our DFT code, HSE06 single point with band energies (24 atoms, 30 k-points, bands at 4 k-points): 5.1 min on 32 vCPUs (AMD EPYC).", "Our DFT code, r²SCAN DFPT Γ-point phonons, permittivity and Born charges with their ground state (24 atoms, 42 k-points, further k-points of its own for the field's response): 3.6 min on 16 vCPUs (AMD EPYC).", "Our DFT code, r²SCAN DFPT Γ-point phonons with their ground state (24 atoms, 160 k-points): 11 min on 16 vCPUs (AMD EPYC).", "pydefect, finite-size charge corrections, 21 runs: 2 to 4 s each on 4 vCPUs (Intel Xeon), summing to 59 s.", "Its runs, timed or not, include those on the perfect crystal, and the semilocal search for the defect's structures."]}}